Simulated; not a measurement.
{"formula": "Sr3AlSbO7", "space_group": "I4mm", "property": "lattice thermal conductivity", "of": {"temperature_K": 300}, "method": {"name": "harmonic phonons by finite displacements in r²SCAN", "program": "Our DFT code for the forces and phonopy 4.13 for the interpolation, with our own scripts for the force constants and sums", "known_error": "In our tests of r²SCAN, 11 of 136 crystals with a measured structure had an imaginary mode, and in 7 crystals whose lowest mode was at 20i to 73i cm⁻¹, VASP's lay within 9 cm⁻¹ of it."}, "notes": ["Wavevectors q are in the reciprocal axes of the conventional cell.", "The values leave out spin–orbit coupling.", "The remaining notes are on the crystal's structure and ground state.", "The gap in r²SCAN is typically 20 to 30% too narrow, by our tests."], "structure": {"cell": {"a": 3.881, "c": 20.922}, "sites": [["Sr", "2a", 0, 0, 0], ["Sr", "2a", 0, 0, 0.1633], ["Sr", "2a", 0, 0, 0.3734], ["Al", "2a", 0, 0, 0.5749], ["Sb", "2a", 0, 0, 0.7774], ["O", "2a", 0, 0, 0.4859], ["O", "2a", 0, 0, 0.6859], ["O", "2a", 0, 0, 0.8732], ["O", "4b", 0, 0.5, 0.0837], ["O", "4b", 0, 0.5, 0.2829]], "relaxed_in": "r²SCAN", "starting_structure": "a calculated one, made by putting other elements into a structure from the Materials Project or the Crystallography Open Database and relaxing it with the learned potential PET-OMat"}, "values": {"conductivity_W_per_m_K": null}, "ground_state": {"method": "r²SCAN", "program": "our DFT code", "energy_above_hull_meV_per_atom": 50, "magnetic_order": "none"}, "notes_on_the_results": {"notes": ["No conductivity was calculated, since the Boltzmann equation needs every phonon to be real.", "There are imaginary modes at 1 of the 4 wavevectors that were calculated. The lowest calculated mode is 154i cm⁻¹ at q = (1/2, 1/2, 0). It has 100% of its kinetic energy on O, and moves the atoms mostly perpendicular to c. O moves furthest. So the crystal would distort at 0 K, unless zero-point motion prevents it. Heat can make such a structure stable, which harmonic phonons can't show."]}, "run_times": {"this_property": ["Our DFT code, r²SCAN single point (12 atoms, 200 k-points): 17 s on 4 vCPUs (AMD EPYC).", "Our DFT code, r²SCAN single point, 66 runs: from 7 s (12 atoms, 200 k-points) to 22 s (24 atoms, 100 k-points) on 16 vCPUs (AMD EPYC), summing to 16 min.", "Our DFT code, r²SCAN DFPT permittivity and Born charges with their ground state (12 atoms, 100 k-points, further k-points of its own for the field's response): 11 s on 16 vCPUs (AMD EPYC).", "phonopy, phonon spectrum and thermal properties from given force constants (12 atoms): 8 s on 4 vCPUs (Intel Xeon).", "phonopy, phonon density of states from given force constants (12 atoms): 4 s on 4 vCPUs (Intel Xeon).", "Together these used 4.4 vCPU-hours."]}}